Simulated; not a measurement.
{"formula": "CuInTiS3", "space_group": "P2_1/m", "property": "refractive index and optical absorption", "method": {"name": "r²SCAN by independent particles, moved to HSE06's gap, without excitons, local fields, phonons or spin–orbit coupling", "program": "dft", "known_error": "In our tests on 54 crystals with direct gaps over 1.2 eV, it missed the refractive index measured below the gap by 3% on average, while Abbe numbers were about a quarter too high, and absorption near the edge was often only half the measured."}, "notes": ["The onsets share the error of HSE06's gap. In our tests on nine compounds of Cu with an early transition metal, HSE06 was usually too wide, by 0.3 eV on average, and in two such oxides of Ag it was within 0.25.", "Coordinates of k are in the reciprocal axes of the conventional cell.", "The remaining notes are on the crystal's structure and ground state.", "r²SCAN puts Cu's and Ag's filled d levels too high, so such a compound's gap is typically 0.6 to 1.1 eV too narrow, and can close."], "caution": "Some of these results are doubtful; see the notes after them.", "structure": {"cell": {"a": 8.117, "b": 3.584, "c": 8.961, "beta": 111.57}, "sites": [["Cu", "2e", 0.0785, 0.25, 0.1064], ["In", "2e", 0.2408, 0.25, 0.7472], ["Ti", "2e", 0.6917, 0.25, 0.6632], ["S", "2e", 0.1154, 0.25, 0.3687], ["S", "2e", 0.5312, 0.25, 0.3618], ["S", "2e", 0.7705, 0.25, 0.9441]], "relaxed_in": "r²SCAN", "starting_structure": "a calculated one from the Alexandria database"}, "values": {"refractive_index_at_long_wavelengths": 3.69, "electronic_permittivity": 13.6, "refractive_index_at_589_nm": 3.95, "refractive_index_at_589_nm_by_polarisation": {"at 45° from a": 3.85, "at 23° from c": 4.03, "along b": 4.02}, "birefringence_at_long_wavelengths": 0.079, "birefringence_at_589_nm": 0.182, "abbe_number": null, "onset_of_direct_absorption_at_1_per_μm_eV": 0.65, "onset_above_band_gap_eV": 0.12, "onset_of_direct_absorption_at_10_per_μm_eV": 1.36, "direct_absorption_at_589_nm_per_μm": 36, "efficiency_of_an_ideal_solar_cell_0.5_μm_thick_by_direct_absorption_percent": 15.1}, "ground_state": {"method": "r²SCAN", "program": "dft", "energy_above_hull_meV_per_atom": 89, "magnetic_order": "none"}, "notes_on_the_results": {"notes": ["Every transition is moved up by 0.37 eV, which makes the least direct gap 0.65 eV, as in HSE06. The band gap in HSE06 is 0.54 eV, and without phonons nothing is absorbed between the two.", "The transition across r²SCAN's least direct gap, at a point near k = (0.44, 0, −0.4), is weak: its Kane energy 2|p|²/m is 0.14 eV, as a mean over polarisations. The first transition at that point whose mean Kane energy is 1 eV or more lies 2.63 eV higher.", "Some polarisation reaches 1 per μm at 0.65 eV, and at 0.85 eV all of them do, a spread of 0.20 eV. The first polarisation lies at 19° from a and the last perpendicular to the ab plane, 70° apart.", "Up to 8 eV, the mean ε₂, smoothed, has a peak of 13 at 2.1 eV.", "Light of 589 nm lies above the direct gap, so the index there is the real part of a complex one, which we haven't tested and which can change fast with the wavelength. The mean index doesn't rise from 656 nm to 486, where it is 4.38 and 3.46, so it has no Abbe number.", "Sunlight (AM1.5G) offers 65.5 mA/cm² above the band gap of 0.54 eV, of which a film 500 nm thick on a mirror, with no reflection at its front, absorbs 60.3 by direct transitions. With only the radiative loss of a perfect absorber with that gap, a film's efficiency would be 15.1%. That is as uncertain as the absorption near the edge.", "The shift exceeds the gap that it corrects, so the strength of the absorption near the edge is uncertain."]}, "run_times": {"this_property": ["HSE06 single point with band energies, 2 runs (12 atoms, 72 k-points): 30 s (bands at 5 k-points) and 38 s (bands at 4 k-points) on 16 vCPUs (AMD EPYC).", "HSE06 single point (12 atoms, 72 k-points): 91 s on 16 vCPUs (AMD EPYC).", "r²SCAN single point with independent-particle optics, 2 runs (12 atoms, 144 k-points): 36 s (1 k-point for the optics, 26 empty bands) and 22 min (57 empty bands) on 4 vCPUs (AMD EPYC).", "Together these used 2.2 vCPU-hours."]}}